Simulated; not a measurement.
{"formula": "Ag2PbO2", "space_group": "C2/c", "property": "large polarons", "method": {"name": "r²SCAN, by Fröhlich's model and Feynman's solution of it, from the band masses, the Born charges and the vibrations at Γ", "program": "dft", "known_error": "In our tests on six simple semiconductors and halides, the electrons' coupling lay within 20% of the value that follows from measurements in five (listed by Devreese, arXiv:cond-mat/0004497) and was half of it in CuCl (whose measured phonon we took from memory), and holes, edges of d or f bands and compounds of Pb, Bi or Po weren't tested."}, "notes": ["Spin–orbit coupling is left out. Where an edge is made of the levels of Pb, other than s levels, it can change that carrier's mass severalfold, and the other values change with the mass.", "Masses are in electron masses, at the polar phonons' energy from each band edge, and α is the Fröhlich coupling. The model leaves out short-range forces, which can trap a carrier whatever its α.", "Here k is in the reciprocal vectors of the cell that is given.", "The remaining notes are on the crystal's structure and ground state.", "r²SCAN puts Cu's and Ag's filled d levels too high, so such a compound's gap is typically 0.8 to 1.5 eV too narrow, and can close."], "caution": "The crystal's structure or ground state is in some doubt; see the notes after the results.", "values": {"electron_frohlich_coupling": 0.89, "electron_polaron_binding_meV": 35, "electron_polaron_mass_m_e": 0.64, "hole_frohlich_coupling": 1.28, "hole_polaron_binding_meV": 52, "hole_polaron_mass_m_e": 1.5, "mean_longitudinal_polar_phonon_meV": 38}, "structure": {"cell": {"a": 9.174, "b": 8.901, "c": 6.084, "beta": 134.66}, "sites": [["Ag", "4a", 0, 0, 0], ["Ag", "4c", 0.25, 0.25, 0], ["Pb", "4e", 0, 0.3811, 0.25], ["O", "8f", 0.1915, 0.4451, 0.1209]], "relaxed_in": "r²SCAN", "starting_structure": "a measured one from the Crystallography Open Database"}, "ground_state": {"method": "r²SCAN", "program": "dft", "energy_above_hull_meV_per_atom": 0, "magnetic_order": "none"}, "notes_on_the_results": {"notes": ["ε∞ is 6.85 and ε₀ is 12.0, and 1/ε∞ − 1/ε₀, as a mean over directions, is 0.0599. The longitudinal polar modes that screen most lie between 11 and 66 meV. One mean stands for them only roughly.", "Electrons, at the zone-boundary point k = (0, 1, 0): the conductivity mass is 0.54, and α uses ⟨√m⟩² = 0.55. Summed over the polar modes, α is 0.89, and with a mean phonon of 38 meV the length √(ħ/2mω) is 13.5 Å. The polaron is bound by 34.5 meV, and its mass is 0.64.", "Holes, at a point near k = (0.56, 0, −0.15): the conductivity mass is 1.1, and α uses ⟨√m⟩² = 1.4. Summed over the polar modes, α is 1.28, and with a mean phonon of 40 meV the length √(ħ/2mω) is 8.3 Å. The polaron is bound by 51.8 meV, and its mass is 1.5. With the band's anisotropy, the coupling is taken to add to the polaron's mass as α = 1.91 would in a round band. By direction and band, the masses run from about 0.49 to 4.7 or more, so one mass stands for them only roughly.", "The remaining notes are on the crystal's structure and ground state.", "Its cell's a ends 6% longer than in the measured structure from which it began, which is beyond the usual error."]}, "run_times": {"this_property": ["r²SCAN DFPT Γ-point phonons, permittivity and Born charges with their ground state (10 atoms, 90 k-points, further k-points of its own for the field's response): 33 s on 16 vCPUs (AMD EPYC).", "r²SCAN single point with band energies, 2 runs (10 atoms, 60 k-points): 13 s (bands at 15 k-points) and 17 s (bands at 105 k-points) on 4 vCPUs (Intel Xeon).", "r²SCAN single point with band energies (10 atoms, 60 k-points, bands at 196 k-points): 6 s on 16 vCPUs (AMD EPYC).", "Together these used 12 vCPU-minutes."]}}